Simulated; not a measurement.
{"formula": "Ba4Ta2O9", "space_group": "P-3c1", "property": "Bader charges", "method": {"name": "r²SCAN, with Bader's analysis of the density", "program": "our DFT code", "known_error": "In our tests on over 100 crystals, our DFT code's and VASP's mean charges of an element differed by 0.01 e in the median, and by about 0.3 e at most, in perchlorates, where our DFT code's match a calculation with all the electrons."}, "notes": ["Sites are numbered by element in the order of the structure's list, and are given only where an element's atoms differ by 0.05 e or more.", "A Bader charge is not an oxidation state: in a salt it's usually smaller, and in an alloy it also counts how the atoms share the space.", "Our own script averages the atoms' charges, and gives any maximum of the density on a bond between two like atoms of a non-metal or metalloid to those atoms.", "The values leave out spin–orbit coupling.", "The remaining notes are on the crystal's structure and ground state.", "In a wide-gap oxide of Ti, V, Nb, Ta, Mo or W, the gap in r²SCAN is typically 0 to 15% below the measured edge of absorption, by our tests."], "caution": "The crystal's structure or ground state is in some doubt; see the notes after the results.", "values": {"mean_charges_e": {"Ba": 1.58, "Ta": 2.95, "O": -1.36}, "charges_of_unlike_sites_e": {"Ba1": 1.6, "Ba2": 1.55}, "mean_basin_volumes_Å3": {"Ba": 24.6, "Ta": 9.6, "O": 15.7}}, "structure": {"cell": {"a": 6.198, "c": 15.593}, "sites": [["Ba", "4d", "1/3", "2/3", 0.0323], ["Ba", "4d", "1/3", "2/3", 0.2931], ["Ta", "4c", 0, 0, 0.1512], ["O", "6f", 0.2351, 0, 0.25], ["O", "12g", 0.0426, 0.2967, 0.9038]], "relaxed_in": "r²SCAN", "starting_structure": "a calculated one from the Materials Project"}, "ground_state": {"method": "r²SCAN", "program": "our DFT code", "energy_above_hull_meV_per_atom": 85, "magnetic_order": "none"}, "notes_on_the_results": {"notes": ["The remaining notes are on the crystal's structure and ground state.", "The crystal lies 85 meV per atom above another structure of this formula, one from the Materials Project in space group P6_3/m."]}, "run_times": {"this_property": ["Our DFT code, r²SCAN single point with Bader charges (30 atoms, 72 k-points): 41 s on 4 vCPUs (AMD EPYC)."]}}